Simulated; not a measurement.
{"formula": "CaMnP2O7", "space_group": "P2_1/c", "property": "altermagnetism and spin splitting", "method": {"name": "r²SCAN+U (U = 1.7 eV on Mn)", "program": "dft", "known_error": "Its classing of a given order agreed with a second analysis for all 137 antiferromagnets in our tests, and r²SCAN overstated the largest splitting by 40% in the one metal that we set against photoemission (Yang et al., arXiv:2405.12575)."}, "notes": ["These values belong to the calculated collinear order, which may well not be the real one, and another order would have others.", "The remaining notes are on the crystal's structure and ground state.", "In our tests on oxides of divalent Mn or Ni, the gap in r²SCAN with a U was mostly too narrow, by up to 1.8 eV.", "r²SCAN+U can choose the wrong magnetic order, or give one to a crystal that really has none."], "caution": "Some of these results are doubtful; see the notes after them.", "structure": {"cell": {"a": 7.376, "b": 8.848, "c": 9.165, "beta": 116.42}, "sites": [["Ca", "4e", 0.2397, 0.0552, 0.3835], ["Mn", "4e", 0.2615, 0.0608, 0.8776], ["P", "4e", 0.0325, 0.7497, 0.4692], ["P", "4e", 0.4616, 0.7378, 0.2718], ["O", "4e", 0.0125, 0.1078, 0.635], ["O", "4e", 0.0486, 0.6083, 0.3818], ["O", "4e", 0.1102, 0.2329, 0.9533], ["O", "4e", 0.2499, 0.7108, 0.1149], ["O", "4e", 0.3854, 0.2443, 0.2968], ["O", "4e", 0.4568, 0.6178, 0.8596], ["O", "4e", 0.4839, 0.5973, 0.3758]], "relaxed_in": "r²SCAN+U (U = 1.7 eV on Mn)", "starting_structure": "a calculated one from the Alexandria database"}, "values": {"is_altermagnet": true, "largest_spin_moment_within_a_sphere_μB": 4.29, "wave_type": "d", "mean_splitting_in_the_top_1_eV_of_filled_states_eV": 0.004, "mean_splitting_in_the_bottom_1_eV_of_empty_states_eV": 0.007, "largest_splitting_in_those_filled_states_eV": 0.015, "is_clearly_below_other_sorts_of_order": false, "best_other_order_less_best_altermagnet_meV_per_magnetic_atom": -0.1}, "ground_state": {"method": "r²SCAN+U", "program": "dft", "energy_above_hull_meV_per_atom": 18, "magnetic_order": "antiferromagnetic"}, "notes_on_the_results": {"notes": ["In the calculated order, spins are parallel out to 5.36 Å, and opposed in all of the Mn–Mn pairs at 5.65 Å and in all at 5.68 Å. The real crystal's pattern can be another.", "It is an altermagnet, of d-wave type. No translation or inversion takes one spin's atoms to the other's, but a twofold screw rotation does. So the two spins' bands are split, with a sign that changes across two surfaces through Γ. Of the orders that were searched, the best that isn't an altermagnet lies within 0.5 meV per Mn of it, which is too close to rank. That compares the best order of each sort on the structure and k-points of the search's rougher runs, and so leaves out what each gains by relaxing. An order that alternates from cell to cell is no altermagnet. For each of the 7 distinct ways to double the cell, the one that is most like this order was also run, with no atom moved from this order's own relaxed structure. The lowest of those, which alternates across the (100) planes, lies within 0.5 meV per Mn of it, which is too close to rank. The energy that is given for the best other order counts the lowest of the doubled cells too.", "The splittings leave out spin–orbit coupling, and are between each band and the same band of the other spin at its k-point. A mean splitting is over a mesh of 251 k-points that is skewed to keep off the planes where symmetry allows no splitting. The largest splitting found in the top 1 eV of the filled states is 0.015 eV, between −0.20 and −0.19 eV from the valence top, at a point near k = (0.21, 0.21, −0.27). Bands are paired in order of energy, which understates a splitting where they cross. Here k is in the reciprocal axes of the conventional cell.", "The remaining notes are on the crystal's structure and ground state.", "The crystal lies 18 meV per atom above another structure of this formula, a measured one (COD 4030862) in space group P-1."]}, "run_times": {"this_property": ["r²SCAN+U single point with band energies (44 atoms, 72 k-points, bands at 125 k-points, spin-polarised): 3.2 min on 16 vCPUs (Intel Xeon).", "r²SCAN+U single point, 8 runs (spin-polarised): from 34 s to 1.8 min (both of those: 88 atoms, 24 k-points) on 16 vCPUs, summing to 7.0 min.", "Together these used 2.7 vCPU-hours."]}}